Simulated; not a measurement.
{"formula": "SrSe", "space_group": "Fm-3m", "property": "point defect", "of": {"defect": "O on Se's site"}, "method": {"name": "r²SCAN+rVV10 supercell at one k-point, searched from several starting structures in PBEsol, corrected for its size, and set against HSE06's band edges", "program": "VASP 6.6.1, with our DFT code for the band edges and the permittivity, and pydefect 0.10.1 for the correction"}, "notes": ["Charges from +2 to −2 were calculated, in a supercell of 54 atoms whose images lie 13.2 Å apart. There, at one mean-value k-point, away from Γ, VASP relaxed 18 defect structures with PBEsol, and then, with r²SCAN+rVV10, the best at each charge that the defect held. A relaxation stops, often at its first step in the second functional, once it is predicted to gain under 4 meV more in the first or 8 meV in the second, and that gain is counted. One that runs out of steps may have up to 50 meV left. The size correction (after Kumagai and Oba) uses a static permittivity of 10.2.", "O₂ is taken as no richer than at 1000 K and 1 bar, and all else is at 0 K.", "An electron that might trap itself beside it wasn't sought. Only the nearest neighbours are listed, so longer bonds may be left out. HSE06 often makes so wide a gap too narrow, by a few tenths of an eV or, in the widest, by over 2 eV, so levels may lie further from one edge or both than is given, and one just inside the true gap may be missed. The edges' error also passes into the formation energies of charged states, and of those with a shallow or localised carrier.", "The remaining notes are on the crystal's structure and ground state.", "The gap in r²SCAN+rVV10 is typically 20 to 30% too narrow, by our tests."], "structure": {"cell": {"a": 6.243}, "sites": [["Sr", "4a", 0, 0, 0], ["Se", "4b", 0.5, 0.5, 0.5]], "relaxed_in": "r²SCAN+rVV10", "starting_structure": "a measured one from the Crystallography Open Database"}, "values": {"host_band_gap_eV": 3.06, "stable_charges": [0], "transition_levels": [], "formation_energy_with_fermi_level_at_valence_band_top_eV": {"+2": 1.66, "0": 1.38}, "formation_energy_with_fermi_level_in_mid_gap_eV": 1.38, "growth_for_these_energies": {"favours_the_defect": "most", "chemical_potentials_from_elements_at_0_K_eV": {"O": -6.08, "Se": -4.78}, "in_equilibrium_with": ["solid SrO from the Materials Project"]}}, "ground_state": {"method": "r²SCAN+rVV10", "program": "our DFT code", "energy_above_hull_meV_per_atom": 0, "magnetic_order": "none"}, "notes_on_the_results": {"notes": ["Aligned by the mean electrostatic potential, HSE06's valence-band top lies 0.32 eV below r²SCAN+rVV10's, and its conduction-band bottom 0.18 eV above r²SCAN+rVV10's, whose gap is 2.57 eV with the supercell's settings. Unless it is said below, a deep level stays put while those edges move, so its depth changes by that edge's shift.", "The defect is neutral at every Fermi level, with no level in the gap. No positive state was found to be stable in the gap (though the crossing (+2/0) lies only 0.14 eV inside the valence band).", "At a charge of 0, it has 3 Sr at 2.47 Å, where Se had 6 Sr at 3.12 Å (of which 3 Sr are now 3.52 to 3.55 Å away), and lies 0.6 Å off the site.", "At a charge of +2 it or the atoms near it can rearrange, but the best such structure that was found misses being stable by 0.29 eV where it comes nearest: it has 1 Se at 1.85 Å and 2 Sr at 2.39 Å, where Se had 6 Sr at 3.12 Å (of which 4 Sr are now 4.07 to 5.42 Å away), and lies 2.5 Å off the site."], "on_the_method": {"known_error": "This sort of defect wasn't checked systematically, but donors' levels deeper than 0.1 eV were 0.4 eV from measured ones on average, and anion vacancies' 0.6 eV; formation energies were 0.5 eV off for Schottky and Frenkel pairs, nearly all in halides, and a like calculation of neutral oxygen vacancies was 0.8 eV off."}}, "run_times": {"this_property": ["Our DFT code, r²SCAN single point, 2 runs (2 atoms): 4 s (5×5×5 k-mesh) and 5 s (9×9×9 k-mesh) on 4 vCPUs (AMD EPYC).", "Our DFT code, r²SCAN single point with band energies, 2 runs (2 atoms, 5×5×5 k-mesh): 3 s (bands at 6 k-points) and 5 s (bands at 46 k-points) on 4 vCPUs (AMD EPYC).", "Our DFT code, HSE06 single point with band energies (2 atoms, 5×5×5 k-mesh, bands at 1 k-point): 9 s on 16 vCPUs (Intel Xeon).", "Our DFT code, r²SCAN single point with band energies (2 atoms, 7×7×7 k-mesh, bands at 4 k-points): 6 s on 4 vCPUs (Intel Xeon).", "Our DFT code, r²SCAN DFPT Γ-point phonons, permittivity and Born charges with their ground state (2 atoms, 5×5×5 k-mesh, further k-points of its own for the field's response): 25 s on 4 vCPUs (Intel Xeon).", "pydefect, finite-size charge corrections, 23 runs: 2 to 5 s each on 4 vCPUs (AMD EPYC), summing to 59 s.", "Its runs, timed or not, include those on the perfect crystal, and any on an element, but not those behind its hull of competing phases."]}}